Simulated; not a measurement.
{"formula": "CuMnSn2Se5", "space_group": "Cmc2_1", "property": "Bader charges", "method": {"name": "r²SCAN, with Bader's analysis of the density", "program": "our DFT code", "known_error": "In our tests on over 100 crystals, our DFT code's and VASP's mean charges of an element differed by 0.01 e in the median, and by about 0.3 e at most, in perchlorates, where our DFT code's match a calculation with all the electrons."}, "notes": ["Sites are numbered by element in the order of the structure's list, and are given only where an element's atoms differ by 0.05 e or more.", "A Bader charge is not an oxidation state: in a salt it's usually smaller, and in an alloy it also counts how the atoms share the space.", "Our own script averages the atoms' charges, and gives any maximum of the density on a bond between two like atoms of a non-metal or metalloid to those atoms.", "Electrons between the atoms, as in an electride, count as an atom's unless the density has a maximum there.", "The values leave out spin–orbit coupling.", "The remaining notes are on the crystal's structure and ground state.", "A non-collinear magnetic order, of which none was calculated, may be lower.", "Without a U, r²SCAN can turn an insulating sulfide or selenide with moments into a metal, as r²SCAN did GaV₄S₈ in our tests, though most such metals had no gap in HSE06 either.", "r²SCAN can give a metal moments that are too large, or that the real one lacks, and can choose the wrong order."], "values": {"mean_charges_e": {"Cu": 0.47, "Mn": 1.16, "Sn": 1.02, "Se": -0.73}, "charges_of_unlike_sites_e": {"Sn1": 0.92, "Sn2": 1.11, "Se1": -0.75, "Se2": -0.74, "Se3": -0.64, "Se4": -0.76, "Se5": -0.77}, "mean_basin_volumes_Å3": {"Cu": 14.0, "Mn": 11.3, "Sn": 22.5, "Se": 28.1}}, "structure": {"cell": {"a": 3.804, "b": 17.121, "c": 12.949}, "sites": [["Cu", "4a", 0, 0.082, 0], ["Mn", "4a", 0, 0.2722, 0.4211], ["Sn", "4a", 0, 0.3946, 0.1815], ["Sn", "4a", 0, 0.4081, 0.8156], ["Se", "4a", 0, 0.021, 0.1657], ["Se", "4a", 0, 0.1257, 0.4562], ["Se", "4a", 0, 0.2154, 0.047], ["Se", "4a", 0, 0.2416, 0.7856], ["Se", "4a", 0, 0.4363, 0.3903]], "relaxed_in": "r²SCAN", "starting_structure": "a calculated one from the Alexandria database"}, "ground_state": {"method": "r²SCAN", "program": "our DFT code", "energy_above_hull_meV_per_atom": 125, "magnetic_order": "ferromagnetic"}, "run_times": {"this_property": ["Our DFT code, r²SCAN single point with Bader charges (18 atoms, 300 k-points, spin-polarised): 3.1 min on 16 vCPUs (AMD EPYC)."]}}